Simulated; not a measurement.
{"formula": "Sc6Ga2CN", "space_group": "Fm-3m", "property": "Bader charges", "method": {"name": "r²SCAN, with Bader's analysis of the density", "program": "our DFT code", "known_error": "In our tests on over 100 crystals, our DFT code's and VASP's mean charges of an element differed by 0.01 e in the median, and by about 0.3 e at most, in perchlorates, where our DFT code's match a calculation with all the electrons."}, "notes": ["A Bader charge is not an oxidation state: in a salt it's usually smaller, and in an alloy it also counts how the atoms share the space.", "Our own script averages the atoms' charges, and gives any maximum of the density on a bond between two like atoms of a non-metal or metalloid to those atoms.", "Electrons between the atoms, as in an electride, count as an atom's unless the density has a maximum there."], "structure": {"cell": {"a": 8.832}, "sites": [["Sc", "24e", 0.2507, 0, 0], ["Ga", "8c", 0.25, 0.25, 0.25], ["C", "4a", 0, 0, 0], ["N", "4b", 0.5, 0.5, 0.5]], "relaxed_in": "r²SCAN", "starting_structure": "a calculated one from the Alexandria database"}, "values": {"mean_charges_e": {"Sc": 1.52, "Ga": -2.33, "C": -2.39, "N": -2.06}, "mean_basin_volumes_Å3": {"Sc": 11.7, "Ga": 35.3, "C": 16.9, "N": 14.5}}, "ground_state": {"method": "r²SCAN", "program": "our DFT code", "energy_above_hull_meV_per_atom": 0, "magnetic_order": "none"}, "run_times": {"this_property": ["Our DFT code, r²SCAN single point with Bader charges (10 atoms, 8×8×8 k-mesh): 15 s on 4 vCPUs (AMD EPYC)."]}}